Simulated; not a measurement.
{"formula": "FeO", "space_group": "P2_1/m", "property": "relaxed structure and ground state", "method": {"name": "PBE", "program": "dft", "in_general": "The crystal is relaxed with density functional theory in a plane-wave PAW code, using PBE, a GGA functional, with spin. DFT starts from a learned potential's guess (PET-MAD or PET-OMat) where that lies near the starting structure, and from the starting structure too where the guess goes far. A few collinear magnetic orders are tried wherever a moment survives, and the relaxation keeps the starting symmetry unless such an order lowers it. All this is at 0 K, for perfectly ordered crystals, without zero-point energy, spin–orbit coupling, a Hubbard U or long-range dispersion forces.", "caveats": ["The ground state's runs didn't search the filling of the open d or f shell, so a state of lower energy, perhaps with a gap, may have been missed.", "Real wüstite lacks some of its Fe. This is ideal FeO, starting from the slightly rhombohedral cell that was measured at 10 K."]}, "caution": "Some of these results are doubtful; see the notes after them.", "values": {"volume_Å3_per_atom": 9.77, "density_g_per_cm3": 6.1, "formation_energy_eV_per_atom": -0.87, "band_gap_eV": 0.0, "magnetic_order": "antiferromagnetic", "net_spin_moment_μB_per_formula_unit": 0.0, "largest_atomic_spin_moment_μB": 3.32}, "structure": {"cell": {"a": 3.032, "b": 2.949, "c": 4.396, "beta": 95.94}, "sites": [["Fe", "2e", 0.2018, 0.25, 0.2145], ["O", "2e", 0.2828, 0.25, 0.7257]], "relaxed_in": "PBE", "starting_structure": "a measured one from the Crystallography Open Database", "before_relaxation": {"space_group": "R-3m", "cell": {"a": 3.037, "c": 7.553}, "sites": [["Fe", "3a", 0, 0, 0], ["O", "3b", 0, 0, 0.5]]}}, "measured": ["Measured at 10 K, in space group R-3m: a = 3.037 Å and c = 7.553 Å (Fjellvåg et al., American Mineralogist 87, 347, 2002; COD 9002669). The relaxed volume is 2.8% smaller. The relaxed crystal is less symmetric than the measured one: its cell's shape differs by strains of up to 5.7%, and its atoms are displaced by up to 0.20 Å. The measured crystal has half as many atoms in its primitive cell."], "notes_on_the_results": {"notes": ["Relaxed FeO: space group P2_1/m, 4 atoms in the primitive cell, 9.77 Å³ per atom, 6.10 g/cm³", "The crystal began in space group R-3m with 2 atoms in the primitive cell, and lost some of that symmetry.", "Neighbours: Fe has 6 O at 2.12 to 2.24 Å and 2 Fe at 2.60 Å [FeO₆ octahedron, angles 83 to 106°]. O has 6 Fe at 2.12 to 2.24 Å.", "Formation energy: −0.870 eV per atom, from ferromagnetic bcc Fe (space group Im-3m) and O₂ molecules.", "Magnetism: undecided, since the states that were compared may fill their orbitals differently. The results here are for the one that ends lowest, which is antiferromagnetic, with no net moment. Spins are parallel out to 3.12 Å, and opposed in all of the Fe–Fe pairs at 3.26 Å and in all at 3.29 Å. The spins form (001) layers 1.9 to 2.5 Å apart, two up and two down. The pairs that O bridges at over 140° are Fe–O–Fe at 4.23 Å (166°), all parallel; and Fe–O–Fe at 4.40 Å (167°), all opposed. The moments within atomic spheres, whose radii are about 0.4 of each atom's shortest bond and so grow with it, are Fe ±3.32, O ±0.22 μB.", "This is the lowest state found from 13 collinear starts. On one structure from earlier in the search, far from the final one, rougher runs with fewer k-points give the states these energies in meV per Fe, by the share of Fe–Fe pairs that are opposed: none at 2.94 Å, all at 3.12 Å and all at 4.29 Å, −48; none at 2.94 Å, half at 3.12 Å and half at 4.29 Å, −39; parallel, 0; this order (1/3 at 2.94 Å, 1/3 at 3.12 Å and 1/3 at 4.29 Å), +23. With each relaxed and with the full k-points, this state lies 50 meV per Fe below parallel spins. The order that is lowest in the list ends 32 meV per Fe above this one. The list leaves out further states, from +47 up.", "This order ends lower than in the list, after a relaxation that strains the crystal by up to 3.2% and shifts atoms by up to 0.21 Å.", "This order drops a symmetry axis through the Fe ions, whose partly filled d level can then take a filling of its orbitals that parallel spins may have missed. So its difference from parallel spins may not be a coupling of the spins and isn't counted as one, and the order is in doubt.", "Parallel spins gain 26 meV per Fe by a distortion that changes the crystal's symmetry, to which an opposed order led, and the comparison allows for that.", "Band gap (PBE): none, so it is a metal. The density of states at the Fermi level, averaged over about 0.1 eV, is 0.55 per eV per atom."], "on_the_method": {"caveats": ["This order drops a symmetry axis through the Fe ions, whose partly filled d level can then take a filling of its orbitals that parallel spins may have missed. So its difference from parallel spins may not be a coupling of the spins and isn't counted as one, and the order is in doubt."]}}, "run_times": {"this_calculation": ["PBE single point, 17 runs: from 1 s (2 atoms, 432 k-points, spin-polarised) to 31 s (8 atoms, 256 k-points, spin-polarised, light settings) on 4 vCPUs (Intel Xeon), summing to 1.8 min.", "PBE single point, 2 runs (8 atoms, 1,152 k-points, spin-polarised): 10 to 17 s each on 16 vCPUs (Intel Xeon).", "PBE relaxation, 8 runs (spin-polarised): from 9 s (2 atoms, 22×22×22 k-mesh, 3 steps) to 41 s (2 atoms, 17×17×17 k-mesh, 7 steps) on 4 vCPUs (Intel Xeon), summing to 3.4 min.", "PBE relaxation, 5 runs (spin-polarised): from 15 s (8 atoms, 675 k-points, 8 steps) to 64 s (4 atoms, 5,776 k-points, 4 steps) on 16 vCPUs (Intel Xeon), summing to 3.2 min.", "PBE relaxation, unconverged (8 atoms, 432 k-points, spin-polarised, 30 steps): 92 s on 16 vCPUs (Intel Xeon).", "PBE single point with band energies (8 atoms, 1,152 k-points, bands at 757 k-points, spin-polarised): 21 s on 16 vCPUs (Intel Xeon).", "Together these used 1.8 vCPU-hours."]}}